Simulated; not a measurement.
{"series": "on α-cristobalite SiO₂(101) with 4.9 single silanols per nm²: first Ga(NMe₂)₃ monomer binds at O–H and loses NMe₂ as HNMe₂; and in this step HY replaces the grafted group's NMe₂ with Y, releasing HNMe₂", "what_changes": "the molecule HY", "about": "These values are gathered from the members' own records, and the series may have further members that aren't given here. A pair of members is compared in the methods that have both. The methods disagree on it if two put it in opposite orders, each by more than any stated margin, and it's otherwise too close to tell if one is within that margin. Signs are counted likewise. A percentage is null where the mean size is within the margin. Agreement between methods doesn't show that they're right.", "quantities": [{"quantity": "the adsorption energy, in eV", "methods_and_checks": ["Plane-wave PAW DFT on slabs in VASP 6.6.1, with no zero-point terms. A learned potential proposed the structures, r²SCAN+rVV10 converged them, and any other method is a single point on those. This sort of step missed our check against measurements. Against 4 measured apparent activation energies, of silanes with silica's OH and of water with Al–CH₃, with zero-point terms added, r²SCAN+rVV10 was off by 0.27 eV on average (31% of their mean size), and too low in 2. On the same structures the error was 0.26 eV (30%) in HSE06-D3(BJ), 0.28 eV (33%) in rev-vdW-DF2, 0.48 eV (56%) in RPBE. Of 5 differences over 0.3 eV between those cases, r²SCAN+rVV10 had the right sign in 3, and was off by 0.45 eV (55%) on average. One reference was measured in supercritical CO₂, and one is our slope through two measured rates. No barrier of a metal precursor, or on a nitride, was checked. As a rough test of energies, one molecule's ligand exchanges in r²SCAN+rVV10 released this share of a whole cycle's measured heat, which includes the film's condensation: 72% for Al₂O₃. These checks, and any counts of repeated searches, are from calculations in our DFT code, another code. On our DFT code's structures for 81 cases, VASP's barriers and energies differed from that code's by a mean 0.016 eV in r²SCAN+rVV10 (1.4% of their mean size), by 0.009 eV or less in HSE06-D3(BJ) and RPBE (under 1%), and by 0.031 eV in rev-vdW-DF2 (3%). In the 38 quickest of 64 cases that were repeated whole, r²SCAN+rVV10's values differed by a median 0.013 eV (1%). But three of those searches ended with another path or site, and had values up to fourfold, or 1.5 eV, apart. RPBE has no dispersion term, so can put a state that dispersion binds, as it does a large adsorbed molecule, far too high. The methods' agreement is therefore also counted without it. A value “on a cluster” is a hybrid's on the slab, corrected to the named method on a cluster that is cut from it, and so isn't independent of that hybrid's."], "members": [{"member": "H₂O", "note": "Its own record lists a doubt.", "r²SCAN+rVV10": -0.96, "HSE06-D3(BJ)": -0.89, "rev-vdW-DF2": -0.89, "RPBE": -0.41, "ωB97M-V on a cluster": -0.86}, {"member": "NH₃", "note": "Its own record lists a doubt. In its adsorbed state a bond of the surface's own has already changed. Its path starts with one bond already parted, for which no saddle was located. Its largest rise ends at a product far above its lowest.", "r²SCAN+rVV10": -0.85, "CCSD(T) on a cluster": -0.85, "HSE06-D3(BJ)": -0.88, "rev-vdW-DF2": -0.78, "RPBE": -0.54, "ωB97M-V on a cluster": -0.86}], "agreement": {"margin": 0.03, "all methods but RPBE and ωB97M-V on a cluster and CCSD(T) on a cluster": {"on_each_member's_sign": {"agree": 2, "disagree": 0}, "on_each_pair's_order": {"agree": 0, "disagree": 0, "too_close_to_tell": 1}}, "all methods": {"on_each_member's_sign": {"agree": 2, "disagree": 0}, "on_each_pair's_order": {"agree": 0, "disagree": 1}}, "HSE06-D3(BJ) against r²SCAN+rVV10": {"on_each_member's_sign": {"agree": 2, "disagree": 0}, "on_each_pair's_order": {"agree": 0, "disagree": 0, "too_close_to_tell": 1}, "mean_difference": 0.02, "mean_absolute_difference_as_percent_of_the_mean_size": 5.5, "mean_absolute_difference_in_changes_between_members_as_percent_of_their_mean_size": 90.9}, "rev-vdW-DF2 against r²SCAN+rVV10": {"on_each_member's_sign": {"agree": 2, "disagree": 0}, "on_each_pair's_order": {"agree": 1, "disagree": 0}, "mean_difference": 0.07, "mean_absolute_difference_as_percent_of_the_mean_size": 7.7, "mean_absolute_difference_in_changes_between_members_as_percent_of_their_mean_size": 0.0}, "RPBE against r²SCAN+rVV10": {"on_each_member's_sign": {"agree": 2, "disagree": 0}, "on_each_pair's_order": {"agree": 0, "disagree": 1}, "mean_difference": 0.43, "mean_absolute_difference_as_percent_of_the_mean_size": 47.5, "mean_absolute_difference_in_changes_between_members_as_percent_of_their_mean_size": 218.2}, "ωB97M-V on a cluster against r²SCAN+rVV10": {"on_each_member's_sign": {"agree": 2, "disagree": 0}, "on_each_pair's_order": {"agree": 0, "disagree": 0, "too_close_to_tell": 1}, "mean_difference": 0.045, "mean_absolute_difference_as_percent_of_the_mean_size": 6.1, "mean_absolute_difference_in_changes_between_members_as_percent_of_their_mean_size": 100.0}}}, {"quantity": "the reaction energy, in eV", "methods_and_checks": ["Plane-wave PAW DFT on slabs in VASP 6.6.1, with no zero-point terms. A learned potential proposed the structures, r²SCAN+rVV10 converged them, and any other method is a single point on those. This sort of step missed our check against measurements. Against 4 measured apparent activation energies, of silanes with silica's OH and of water with Al–CH₃, with zero-point terms added, r²SCAN+rVV10 was off by 0.27 eV on average (31% of their mean size), and too low in 2. On the same structures the error was 0.26 eV (30%) in HSE06-D3(BJ), 0.28 eV (33%) in rev-vdW-DF2, 0.48 eV (56%) in RPBE. Of 5 differences over 0.3 eV between those cases, r²SCAN+rVV10 had the right sign in 3, and was off by 0.45 eV (55%) on average. One reference was measured in supercritical CO₂, and one is our slope through two measured rates. No barrier of a metal precursor, or on a nitride, was checked. As a rough test of energies, one molecule's ligand exchanges in r²SCAN+rVV10 released this share of a whole cycle's measured heat, which includes the film's condensation: 72% for Al₂O₃. These checks, and any counts of repeated searches, are from calculations in our DFT code, another code. On our DFT code's structures for 81 cases, VASP's barriers and energies differed from that code's by a mean 0.016 eV in r²SCAN+rVV10 (1.4% of their mean size), by 0.009 eV or less in HSE06-D3(BJ) and RPBE (under 1%), and by 0.031 eV in rev-vdW-DF2 (3%). In the 38 quickest of 64 cases that were repeated whole, r²SCAN+rVV10's values differed by a median 0.013 eV (1%). But three of those searches ended with another path or site, and had values up to fourfold, or 1.5 eV, apart. RPBE has no dispersion term, so can put a state that dispersion binds, as it does a large adsorbed molecule, far too high. The methods' agreement is therefore also counted without it. A value “on a cluster” is a hybrid's on the slab, corrected to the named method on a cluster that is cut from it, and so isn't independent of that hybrid's."], "members": [{"member": "H₂O", "note": "Its own record lists a doubt.", "r²SCAN+rVV10": -0.24, "HSE06-D3(BJ)": -0.23, "rev-vdW-DF2": -0.19, "RPBE": -0.53}, {"member": "NH₃", "note": "Its own record lists a doubt. Its largest rise ends at a product far above its lowest.", "r²SCAN+rVV10": 0.02, "HSE06-D3(BJ)": -0.01, "rev-vdW-DF2": 0.04, "RPBE": -0.25}], "agreement": {"margin": 0.03, "all methods but RPBE": {"on_each_member's_sign": {"agree": 1, "disagree": 0, "too_close_to_tell": 1}, "on_each_pair's_order": {"agree": 1, "disagree": 0}}, "all methods": {"on_each_member's_sign": {"agree": 1, "disagree": 1}, "on_each_pair's_order": {"agree": 1, "disagree": 0}}, "HSE06-D3(BJ) against r²SCAN+rVV10": {"on_each_member's_sign": {"agree": 1, "disagree": 0, "too_close_to_tell": 1}, "on_each_pair's_order": {"agree": 1, "disagree": 0}, "mean_difference": -0.01, "mean_absolute_difference_as_percent_of_the_mean_size": 15.4, "mean_absolute_difference_in_changes_between_members_as_percent_of_their_mean_size": 15.4}, "rev-vdW-DF2 against r²SCAN+rVV10": {"on_each_member's_sign": {"agree": 1, "disagree": 0, "too_close_to_tell": 1}, "on_each_pair's_order": {"agree": 1, "disagree": 0}, "mean_difference": 0.035, "mean_absolute_difference_as_percent_of_the_mean_size": 26.9, "mean_absolute_difference_in_changes_between_members_as_percent_of_their_mean_size": 11.5}, "RPBE against r²SCAN+rVV10": {"on_each_member's_sign": {"agree": 1, "disagree": 0, "too_close_to_tell": 1}, "on_each_pair's_order": {"agree": 1, "disagree": 0}, "mean_difference": -0.28, "mean_absolute_difference_as_percent_of_the_mean_size": 215.4, "mean_absolute_difference_in_changes_between_members_as_percent_of_their_mean_size": 7.7}}}]}